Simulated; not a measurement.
{"formula": "Ca4AsNTe", "space_group": "Cmcm", "property": "relaxed structure and formation energy", "method": {"name": "r²SCAN+rVV10", "program": "dft", "known_error": "On compounds with a large volume per atom in our tests, it missed measured formation enthalpies by 0.06 eV per atom and volumes by 1.7% on average. Its competing phases and elements may have used any of our builds. Put on one zero, their energies agreed within 0.13 meV per atom in nine of ten, but about one magnetic run in fifty ended in another state."}, "notes": ["A learned potential took the relaxation's first steps, and DFT finished it. No distortion of lower symmetry was looked for, except any that an order of spins or orbitals brings, so the crystal may be unstable against one.", "The values with spin–orbit coupling rest on a further run, with no atom moved. All the others leave it out.", "The hull is built from a list of measured and predicted phases of these elements, in the same method. Most of those were relaxed by a learned potential and then loosely by DFT, which in a few left the potential's cell as it was.", "A label such as Ca1 counts that element's sites, in the structure's order.", "Our list of phases has no other structure of this formula, so none was compared.", "Without spin–orbit coupling, a narrow gap in r²SCAN+rVV10 of a compound of Sb, Te, Hg or Tl can be too wide as well as too narrow."], "structure": {"cell": {"a": 6.635, "b": 15.467, "c": 6.642}, "sites": [["Ca", "4c", 0, 0.0831, 0.25], ["Ca", "4c", 0, 0.4031, 0.25], ["Ca", "8d", 0.25, 0.25, 0], ["As", "4c", 0, 0.8872, 0.25], ["N", "4c", 0, 0.2505, 0.25], ["Te", "4c", 0, 0.6042, 0.25]], "relaxed_in": "r²SCAN+rVV10", "before_relaxation": {"source": "a calculated one from the Alexandria database", "space_group": "Cmcm", "cell": {"a": 6.701, "b": 15.595, "c": 6.708}, "sites": [["Ca", "4c", 0, 0.0832, 0.25], ["Ca", "4c", 0, 0.4029, 0.25], ["Ca", "8d", 0.25, 0.25, 0], ["As", "4c", 0, 0.8874, 0.25], ["N", "4c", 0, 0.2508, 0.25], ["Te", "4c", 0, 0.6041, 0.25]]}}, "values": {"formation_energy_eV_per_atom": -1.492, "energy_above_hull_meV_per_atom": 8, "cohesive_energy_eV_per_atom": 4.24, "band_gap_eV": 1.02, "gap_is_direct": false, "least_direct_gap_eV": 1.33, "density_g_per_cm3": 3.67, "volume_Å3_per_atom": 24.34, "magnetic_order": "none", "formation_energy_with_spin_orbit_eV_per_atom": -1.489, "band_gap_with_spin_orbit_eV": 0.96, "least_direct_gap_with_spin_orbit_eV": 1.29, "dimensions_of_bonding": 3, "is_polar": false, "nearest_neighbours_Å": {"Ca–N": 2.35, "Ca–As": 3.03, "Ca–Te": 3.11}, "neighbours": {"Ca1": "1 N at 2.59 Å, 3 As (1 at 3.03 and 2 at 3.35 Å) and 2 Te at 3.33 Å [CaNAs₃Te₂ octahedron, uneven bonds, angles 82 to 98°]", "Ca2": "1 N at 2.36 Å, 3 Te (1 at 3.11 and 2 at 3.32 Å), 2 As at 3.33 Å and 4 Ca at 3.33 Å [CaNTe₃As₂ octahedron, angles 86 to 94°]", "Ca3": "2 N at 2.35 Å (180° apart), 2 As at 3.16 Å and 2 Te at 3.25 Å [CaN₂As₂Te₂ octahedron, angles 86 to 94°]", "As": "9 Ca at 3.03 to 3.35 Å", "N": "6 Ca (4 at 2.35, 1 at 2.36 and 1 at 2.59 Å)", "Te": "9 Ca at 3.11 to 3.33 Å"}, "shortest_distances_of_other_pairs_Å": {"Ca–Ca": 3.32}, "lowest_mixture_of_other_formulas": [{"formula": "Ca3AsN", "space_group": "Pnma", "share_of_atoms": 0.714, "formation_energy_eV_per_atom": -1.329, "structure_is_from": "the Materials Project"}, {"formula": "CaTe", "space_group": "Fm-3m", "share_of_atoms": 0.286, "formation_energy_eV_per_atom": -1.927, "structure_is_from": "the Materials Project"}], "energy_above_that_mixture_meV_per_atom": 8}, "notes_on_the_results": {"notes": ["Through its 3 As, 1 N and 2 Te, Ca1 shares faces with 4 Ca, edges with 8 Ca, and corners with 17 Ca (Ca–N/As/Te–Ca 125 to 180°). Through its 2 As, 1 N and 3 Te, Ca2 shares faces with 4 Ca, edges with 8 Ca, and corners with 17 Ca (Ca–N/As/Te–Ca 122 to 180°). Through its 2 As, 2 N and 2 Te, Ca3 shares faces with 8 Ca, edges with 2 Ca, and corners with 14 Ca (Ca–N/As/Te–Ca 122 to 180°).", "The formation energy is relative to fcc Ca, grey As, N₂ molecules and trigonal Te.", "No moments survive from a start with parallel spins.", "The band gap is indirect, from Γ to the zone-boundary point k = (0, 1, 0). The least direct gap lies at a point near k = (0, 0.64, 0). Here k is in the reciprocal axes of the conventional cell."]}, "run_times": {"relaxation_and_ground_state": ["The learned potential PET-MAD, first guess at the structure, which DFT may not use (14 atoms): 16 s on 4 vCPUs (AMD EPYC).", "r²SCAN+rVV10 single point, 3 runs (14 atoms): from 11 s (3×3×3 k-mesh) to 33 s (36 k-points, spin-polarised) on 4 vCPUs (AMD EPYC), summing to 70 s.", "r²SCAN+rVV10 relaxation (14 atoms, 36 k-points, 5 steps): 10 s on 16 vCPUs (AMD EPYC).", "r²SCAN+rVV10 single point with band energies (14 atoms, 36 k-points, bands at 48 k-points): 9 s on 16 vCPUs (AMD EPYC).", "r²SCAN+rVV10 single point with band energies, 3 runs (14 atoms, 36 k-points): from 15 s to 20 s (both of those: bands at 7 k-points) on 4 vCPUs (AMD EPYC), summing to 52 s.", "r²SCAN+rVV10+SOC single point with band energies (14 atoms, 3×3×3 k-mesh, bands at 10 k-points): 13 s on 16 vCPUs (AMD EPYC).", "Together these used 18 vCPU-minutes."]}}